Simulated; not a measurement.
{"formula": "K2HgSn", "space_group": "Cmcm", "property": "relaxed structure and formation energy", "method": {"name": "r²SCAN", "program": "our DFT code", "known_error": "On alloys and other crystals with few anions or none in our tests, it missed measured formation enthalpies by 0.05 eV per atom and volumes by 1.5% on average. Its competing phases and elements may have used any of our builds. Put on one zero, their energies agreed within 0.13 meV per atom in nine of ten, but about one magnetic run in fifty ended in another state."}, "notes": ["A learned potential took the relaxation's first steps, and DFT finished it. No distortion of lower symmetry was looked for, except any that an order of spins or orbitals brings, so the crystal may be unstable against one.", "The values with spin–orbit coupling rest on a further run, with no atom moved. All the others leave it out. In our tests on six compounds, our DFT code and VASP differed by 0.01 eV per atom on average in the coupling's effect on the formation energy.", "The hull is built from a list of measured and predicted phases of these elements, in the same method. Most of those were relaxed by a learned potential and then loosely by DFT, which in a few left the potential's cell as it was.", "Our list of phases has no other structure of this formula, so none was compared."], "caution": "Some of these results are doubtful; see the notes after them.", "structure": {"cell": {"a": 10.872, "b": 8.327, "c": 6.649}, "sites": [["K", "8g", 0.1717, 0.3472, 0.25], ["Hg", "4a", 0, 0, 0], ["Sn", "4c", 0, 0.7328, 0.25]], "relaxed_in": "r²SCAN", "before_relaxation": {"source": "a calculated one from the Alexandria database", "space_group": "Cmcm", "cell": {"a": 10.899, "b": 8.373, "c": 6.714}, "sites": [["K", "8g", 0.1742, 0.3491, 0.25], ["Hg", "4a", 0, 0, 0], ["Sn", "4c", 0, 0.7292, 0.25]]}}, "values": {"formation_energy_eV_per_atom": -0.33, "energy_above_hull_meV_per_atom": 0, "cohesive_energy_eV_per_atom": 1.69, "band_gap_eV": 0.14, "gap_is_direct": false, "least_direct_gap_eV": 0.42, "density_g_per_cm3": 4.39, "volume_Å3_per_atom": 37.62, "magnetic_order": "none", "formation_energy_with_spin_orbit_eV_per_atom": -0.35, "band_gap_with_spin_orbit_eV": 0.13, "least_direct_gap_with_spin_orbit_eV": 0.4, "dimensions_of_bonding": 3, "is_polar": false, "nearest_neighbours_Å": {"Hg–Sn": 2.78, "K–Sn": 3.69}, "neighbours": {"K": "4 Sn (1 at 3.69, 1 at 3.71 and 2 at 3.87 Å), 7 K at 3.73 to 4.50 Å and 4 Hg (2 at 3.82 and 2 at 4.14 Å)", "Hg": "2 Sn at 2.78 Å (180° apart), 2 Hg at 3.32 Å and 8 K (4 at 3.82 and 4 at 4.14 Å)", "Sn": "2 Hg at 2.78 Å (74° apart) and 8 K (2 at 3.69, 2 at 3.71 and 4 at 3.87 Å)"}, "lowest_mixture_of_other_formulas": [{"formula": "KHg", "space_group": "P-1", "share_of_atoms": 0.5, "formation_energy_eV_per_atom": -0.265, "structure_is_from": "the Materials Project"}, {"formula": "KSn", "space_group": "I4_1/acd", "share_of_atoms": 0.5, "formation_energy_eV_per_atom": -0.374, "structure_is_from": "the Materials Project"}], "energy_above_that_mixture_meV_per_atom": -11}, "notes_on_the_results": {"notes": ["With a gap as narrow as this crystal's, r²SCAN can put the wrong valley lowest, as it does in Ge.", "The formation energy is relative to bcc K, solid Hg and grey Sn.", "The relaxed crystal is itself among the listed phases, one built by analogy with a form of K₂CdSn.", "No moments survive from a start with parallel spins.", "The band gap is indirect, from the zone-boundary point k = (1, 0, 0) to Γ. The least direct gap lies at the zone-boundary point k = (1, 0, 0). Here k is in the reciprocal axes of the conventional cell.", "Spin–orbit coupling changes the gap by at most a third, and on average narrows the direct gaps by under a third of the least one, so the bands are taken not to be inverted by it.", "In r²SCAN, a gap as narrow as this crystal's is often half the real one, or less."]}, "run_times": {"relaxation_and_ground_state": ["The learned potential PET-MAD, first guess at the structure, which DFT may not use (8 atoms): 12 s on 4 vCPUs (AMD EPYC).", "Our DFT code, r²SCAN single point, 5 runs (8 atoms): from 7 s (36 k-points, light settings) to 21 s (192 k-points) on 4 vCPUs (AMD EPYC), summing to 55 s.", "Our DFT code, r²SCAN relaxation (8 atoms, 72 k-points, 6 steps): 23 s on 4 vCPUs (AMD EPYC).", "Our DFT code, r²SCAN relaxation (8 atoms, 144 k-points, 5 steps): 11 s on 16 vCPUs (AMD EPYC).", "Our DFT code, r²SCAN single point with band energies (8 atoms, 105 k-points, bands at 102 k-points): 11 s on 16 vCPUs (AMD EPYC).", "Our DFT code, r²SCAN single point with band energies (8 atoms, 105 k-points, bands at 16 k-points): 14 s on 4 vCPUs (AMD EPYC).", "Our DFT code, r²SCAN+SOC single point with band energies, 2 runs (8 atoms, 36 k-points): 10 s (bands at 12 k-points) and 12 s (with a search for the band edges over many further k-points) on 16 vCPUs (AMD EPYC).", "Together these used 19 vCPU-minutes."]}}